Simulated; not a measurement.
{"formula": "BaCuInP2", "space_group": "C2/m", "property": "orbital make-up of the electronic states", "method": {"name": "r²SCAN, with Löwdin's projections of the states", "program": "our DFT code", "known_error": "In our tests on 61 crystals, our DFT code and VASP agreed within 0.05 eV on a centre and 1 point on a share nine times in ten, but another choice of orbitals often changes a share by 10 to 60% of itself, and typically moves a centre by 0.1 eV, or by 0.3 for an early metal's d and 0.7 for a metal's p."}, "notes": ["Our DFT code projects the states on free atoms' orbitals, made orthogonal by Löwdin's method, and our own script averages over energy, so counts and shares are approximate.", "A shell's centre is the mean energy of the middle 80% of its filled states, over all its element's atoms, and its marks are the means around their 10% and 90% points. Its count includes its share of the bonds, so a formally empty shell has one too.", "Energies are from the valence-band top, and states are counted down to −12 eV, or −17 for Ba 5p, In 5s, In 5p and P 3p. A shell may have gaps between its marks, so its centre is a mean and needn't be a level. Weight in a distant band can pull a mark far out, and the centre too.", "The shares of the highest filled and the lowest empty state are means over any states that are degenerate with them. Those within 0.3 eV can differ, since a flatter band nearby can outweigh that state.", "The rest of the states lies in shells that aren't named, such as most elements' outer s, or in no orbital, as between the atoms. Most metals' empty p shells aren't projected on, so their neighbours' counts and shares take in part of that weight.", "The empty d shell of Ba is projected on for the shares, and not for the counts.", "The d shell of Ba is wide enough to take in part of the neighbours' states, so its weight in the filled states can be too high.", "These states are calculated without spin–orbit coupling, which would split Ba 5p and In 5p."], "caution": "The crystal's structure or ground state is in some doubt; see the notes after the results.", "structure": {"cell": {"a": 12.909, "b": 4.181, "c": 9.153, "beta": 98.58}, "sites": [["Ba", "4i", 0.164, 0, 0.1852], ["Cu", "4i", 0.1696, 0, 0.5686], ["In", "4i", 0.4481, 0, 0.315], ["P", "4i", 0.1292, 0, 0.8271], ["P", "4i", 0.3601, 0, 0.5631]], "relaxed_in": "r²SCAN", "starting_structure": "a calculated one from the Alexandria database"}, "values": {"filled_shells": {"Ba 5p": {"electrons_per_atom": 6.0, "centre_eV": -14.08, "lower_mark_eV": -14.4, "upper_mark_eV": -13.2}, "Cu 3d": {"electrons_per_atom": 9.8, "centre_eV": -2.94, "lower_mark_eV": -4.0, "upper_mark_eV": -1.6}, "In 5s": {"electrons_per_atom": 1.0, "centre_eV": -7.04, "lower_mark_eV": -11.6, "upper_mark_eV": -3.3}, "In 5p": {"electrons_per_atom": 1.9, "centre_eV": null, "lower_mark_eV": null, "upper_mark_eV": -1.9}, "P 3p": {"electrons_per_atom": 4.3, "centre_eV": -3.11, "lower_mark_eV": -5.9, "upper_mark_eV": -1.0}}, "shares_within_0.3_eV_of_the_valence_band_top_percent": {"P 3p": 66, "Cu 3d": 23, "Ba 5d": 5, "In 5p": 1, "the rest": 4}, "shares_within_0.3_eV_of_the_conduction_band_bottom_percent": {"Ba 5d": 34, "In 5s": 22, "P 3p": 14, "In 5p": 6, "Cu 3d": 4, "the rest": 20}, "shares_of_the_highest_filled_state_percent": {"P 3p": 73, "Cu 3d": 22, "Ba 5d": 1, "the rest": 3}, "shares_of_the_lowest_empty_state_percent": {"Ba 5d": 36, "In 5s": 30, "P 3p": 9, "Cu 3d": 4, "In 5p": 4, "the rest": 18}}, "ground_state": {"method": "r²SCAN", "program": "our DFT code", "energy_above_hull_meV_per_atom": 63, "magnetic_order": "none"}, "notes_on_the_results": {"notes": ["Part of In 5p lies far down, among the s bands, which pull its lower mark down to −11.5 eV, and can pull its centre too, which comes out at −5.48 eV, so neither is given as a value.", "The highest energy at which Ba 5p holds most of the states is −13.84 eV, and the next band begins 1.50 eV above that.", "The remaining notes are on the crystal's structure and ground state.", "In r²SCAN, a gap as narrow as this crystal's is often half the real one, or less."]}, "run_times": {"this_property": ["Our DFT code, r²SCAN single point with density of states, 2 runs (10 atoms, 256 k-points, 1,176-point k-mesh for the density of states): 38 to 45 s each on 16 vCPUs (AMD EPYC).", "Of these, the runs added for the analysis of the shells (methods run: r²SCAN) used 10 vCPU-minutes.", "Of these, the runs added for the analysis of the band edges (methods run: r²SCAN) used 12 vCPU-minutes.", "A calculation may also rest on runs that weren't added for it."]}}